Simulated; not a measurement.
{"material": "amorphous Si₇₉H₂₁ at 2.302 g/cm³", "family": "covalent amorphous films", "design": {"base": "Si", "second": "H", "second_percent": 21, "third": null, "third_percent": 0, "fourth": null, "fourth_percent": 0, "packing": 103}, "nominal_atomic_percent": {"H": 21.0, "Si": 79.0}, "method": "One cell of this glass, which learned potentials quenched from the melt and DFT then relaxed. One cell's values scatter about the glass's. Springs hindered gas molecules from forming while it was hot, and where there is Si they also hinder any O from bonding to C or H. The density is an input. So fast a quench leaves far more dangling bonds than a real film has, and the composition may really crystallise or unmix. VASP then calculated the cells in r²SCAN+rVV10 at one k-point, without spin. A cell counts as relaxed if no force is over 0.15 eV/Å. A learned potential proposes how the ions follow a strain or a field, and directions in which it slides are pinned. That can leave one cell's modulus a fifth too high. The moduli are Voigt's averages, an upper bound. Neighbours are counted within 0.4 Å of the sum of their covalent radii but not across four-membered rings, and their means are over the atoms other than hydrogen. The mean bond length averages each kind of bond's median, and leaves out bonds to hydrogen. The formation energy is from the elements' crystals and molecules, whose runs had their own cutoff and k-meshes, with no correction. The electrons' responses are plain r²SCAN's. The spectrum is of independent electrons on a finer mesh, with the empty bands raised by HSE06's shift. The index is at 633 nm, from ε∞ in a finite field, with that spectrum's dispersion. A defect's absorption can pull a cell's index below √ε∞.", "check_against_measurements": {"summary": "Against measurements on deposited films, at their measured densities, this method's mean error, and its root-mean-square error in a change, were: Young's modulus 15% high and 31% (9 cases, and 4 with no value); index 31% high and 76% (10 cases, and 7 with no value); dielectric constant κ 4% low and 23% (13 cases, and 1 with no value). Over amorphous materials of all sorts, they were 1% high and 2% for 50 bond lengths, and 1% high and 13% for 53 coordination numbers. The index did no better than predicting no change. No formation energy or thermal conductivity was compared.", "properties": {"Young's modulus": {"bar": "missed, with an error in a change of 31%, against a bar of 22% and 143% for predicting no change", "least_change_taken_as_resolved": "37%"}, "dielectric constant κ": {"bar": "missed, with an error in a change of 23%, against a bar of 15% and 40% for predicting no change", "least_change_taken_as_resolved": "27%"}, "mean bond length": {"bar": "missed, with an error in a change of 2.7% among films, against a bar of 2% and 22% for predicting no change", "least_change_taken_as_resolved": "4%"}, "mean coordination number": {"bar": "missed, with an error in a change of 13% (15% among films), against a bar of 10% and 69% for predicting no change", "least_change_taken_as_resolved": "17%"}}, "failed": {"refractive index": "an error in a change of 76%, against a bar of 3.5% and 18% for predicting no change"}}, "atoms_in_the_cell": {"H": 24, "Si": 90}, "density_g_per_cm3": 2.302, "youngs_modulus_gpa": 109.949, "mean_coordination": 4.022, "mean_bond_length_angstrom": 2.334, "formation_energy_ev_per_atom": 0.259, "pressure_gpa": 3.711, "bulk_modulus_gpa": 78.899, "shear_modulus_gpa": 43.364, "hse06_gap_between_levels_at_gamma_ev": 0.316, "failures": ["It gave no response to a field. Its gap in r²SCAN is under 0.25 eV, which is too narrow for a finite field."], "structure_from_the_learned_potential": {"cubic_cell_side_angstrom": 12.256, "positions_angstrom": {"H": [[1.586, 0.509, 1.928], [4.637, 9.997, 3.436], [11.495, 9.204, 4.389], [0.702, 9.426, 2.665], [6.539, 2.762, 2.753], [8.264, 1.515, 11.131], [0.02, 10.4, 0.503], [6.898, 1.032, 5.278], [3.36, 5.033, 9.278], [5.49, 6.489, 2.255], [2.304, 2.53, 7.134], [10.99, 4.235, 4.066], [6.664, 5.073, 1.181], [9.787, 3.038, 11.439], [10.318, 0.808, 11.866], [8.177, 5.296, 5.316], [11.96, 4.439, 11.694], [4.056, 5.369, 3.626], [3.913, 9.916, 9.83], [10.39, 9.291, 2.581], [8.161, 1.139, 8.348], [6.21, 8.757, 2.549], [1.819, 10.981, 7.355], [11.692, 11.321, 5.44]], "Si": [[7.084, 2.373, 5.922], [7.09, 4.538, 10.558], [4.399, 7.729, 8.345], [7.629, 10.633, 5.977], [4.027, 3.94, 0.831], [11.782, 7.311, 0.535], [3.123, 7.412, 11.436], [0.683, 8.85, 7.766], [8.881, 11.23, 9.638], [3.81, 2.446, 7.16], [4.064, 10.625, 0.448], [2.559, 7.771, 2.711], [10.974, 4.475, 2.592], [3.173, 0.248, 11.719], [4.174, 3.089, 3.008], [1.751, 3.082, 10.485], [2.946, 9.623, 10.926], [10.954, 0.162, 2.503], [4.446, 1.692, 0.75], [9.236, 1.346, 3.533], [9.395, 2.638, 5.5], [9.922, 7.272, 5.982], [0.521, 1.483, 7.006], [0.86, 9.886, 9.935], [1.55, 12.134, 8.27], [7.333, 5.424, 8.445], [11.026, 5.59, 11.474], [4.518, 6.768, 3.347], [7.777, 8.306, 6.105], [6.066, 8.446, 9.821], [10.339, 2.396, 8.898], [10.911, 6.117, 9.309], [1.414, 6.996, 4.569], [1.005, 0.957, 11.318], [11.796, 9.381, 11.775], [9.595, 0.961, 10.576], [8.275, 6.449, 2.354], [6.625, 1.4, 12.186], [6.609, 12.199, 2.479], [6.743, 1.581, 8.137], [11.446, 7.72, 4.345], [3.597, 10.802, 2.724], [4.541, 0.71, 3.17], [9.485, 11.179, 7.365], [7.173, 5.676, 4.272], [5.447, 7.48, 11.893], [6.092, 2.531, 10.147], [5.755, 3.819, 4.59], [8.258, 11.453, 3.919], [0.312, 4.774, 6.934], [5.265, 11.041, 6.355], [8.203, 9.887, 0.559], [9.614, 10.519, 2.28], [10.453, 1.089, 6.953], [12.053, 11.95, 9.772], [5.761, 7.324, 5.316], [3.945, 0.637, 5.522], [0.301, 3.166, 8.632], [3.526, 0.336, 9.418], [5.751, 5.23, 0.016], [0.388, 1.128, 1.271], [6.922, 8.147, 1.382], [8.83, 4.243, 1.709], [9.774, 8.096, 9.316], [0.153, 11.842, 4.237], [4.112, 4.453, 6.118], [2.776, 6.413, 9.38], [5.409, 5.947, 7.208], [3.859, 2.621, 9.504], [10.658, 9.074, 7.417], [7.667, 2.183, 1.942], [1.651, 1.172, 5.017], [6.625, 10.716, 10.03], [1.968, 3.141, 3.782], [1.855, 4.38, 0.256], [1.957, 4.873, 5.326], [1.74, 6.658, 0.839], [7.727, 7.693, 8.419], [10.615, 6.791, 2.448], [0.695, 6.598, 8.312], [5.481, 11.908, 8.453], [6.374, 11.317, 0.109], [9.646, 9.583, 11.047], [4.259, 8.951, 6.353], [9.119, 4.344, 11.718], [9.479, 4.506, 8.342], [0.616, 3.337, 1.91], [10.298, 4.829, 6.234], [2.014, 8.908, 5.754], [1.589, 10.09, 3.671]]}}, "structure_relaxed_by_dft": {"cubic_cell_side_angstrom": 12.256, "positions_angstrom": {"H": [[1.545, 0.455, 1.979], [4.614, 9.94, 3.472], [11.415, 9.196, 4.409], [0.672, 9.31, 2.859], [6.632, 2.982, 2.835], [8.277, 1.691, 11.095], [0.034, 10.463, 0.533], [6.782, 1.058, 5.226], [3.309, 5.049, 9.28], [5.629, 6.277, 2.296], [2.284, 2.549, 7.13], [10.976, 4.112, 4.013], [6.687, 5.051, 1.13], [9.92, 3.203, 11.264], [10.287, 0.862, 11.888], [8.304, 5.309, 5.303], [11.972, 4.521, 11.765], [4.133, 5.345, 3.835], [3.935, 9.862, 9.693], [10.453, 9.322, 2.531], [8.165, 1.112, 8.327], [6.283, 8.675, 2.588], [1.887, 10.975, 7.416], [11.517, 11.466, 5.407]], "Si": [[7.07, 2.36, 5.942], [7.088, 4.576, 10.52], [4.402, 7.714, 8.345], [7.624, 10.625, 5.983], [4.053, 3.912, 0.842], [11.804, 7.379, 0.575], [3.107, 7.476, 11.406], [0.686, 8.885, 7.79], [8.878, 11.254, 9.67], [3.787, 2.4, 7.126], [4.114, 10.567, 0.45], [2.727, 7.636, 2.667], [11.004, 4.435, 2.56], [3.101, 0.157, 11.76], [4.281, 3.181, 3.054], [1.765, 3.063, 10.475], [2.997, 9.687, 10.841], [10.874, 0.227, 2.413], [4.292, 1.608, 0.873], [9.16, 1.348, 3.524], [9.398, 2.593, 5.527], [9.964, 7.245, 6.021], [0.559, 1.492, 7.008], [0.856, 9.931, 9.959], [1.627, 12.178, 8.273], [7.325, 5.402, 8.388], [11.064, 5.688, 11.484], [4.662, 6.645, 3.355], [7.8, 8.27, 6.099], [6.063, 8.457, 9.807], [10.333, 2.384, 8.912], [10.909, 6.104, 9.294], [1.46, 7.079, 4.573], [0.966, 0.941, 11.291], [11.808, 9.431, 11.808], [9.532, 1.018, 10.608], [8.291, 6.371, 2.307], [6.452, 1.417, 12.219], [6.597, 12.252, 2.552], [6.748, 1.577, 8.155], [11.454, 7.706, 4.357], [3.408, 9.922, 2.579], [4.58, 0.83, 3.173], [9.47, 11.18, 7.402], [7.257, 5.706, 4.305], [5.428, 7.481, 11.891], [6.091, 2.551, 10.148], [5.802, 3.894, 4.688], [8.265, 11.427, 3.927], [0.324, 4.772, 6.912], [5.252, 11.055, 6.321], [8.186, 9.887, 0.558], [9.617, 10.52, 2.268], [10.488, 1.053, 6.99], [12.044, 11.977, 9.688], [5.74, 7.37, 5.344], [3.849, 0.583, 5.424], [0.29, 3.174, 8.631], [3.569, 0.355, 9.487], [5.745, 5.218, 12.239], [0.397, 1.115, 1.259], [6.946, 8.106, 1.362], [8.881, 4.163, 1.622], [9.764, 8.089, 9.337], [0.018, 11.958, 4.21], [4.072, 4.438, 6.152], [2.738, 6.436, 9.362], [5.397, 5.937, 7.183], [3.863, 2.636, 9.476], [10.665, 9.085, 7.451], [7.584, 2.238, 1.934], [1.583, 1.235, 4.965], [6.609, 10.733, 10.033], [2.029, 3.181, 3.733], [1.89, 4.385, 0.233], [1.956, 4.914, 5.29], [1.751, 6.655, 0.793], [7.716, 7.673, 8.425], [10.625, 6.761, 2.454], [0.673, 6.62, 8.27], [5.474, 11.91, 8.437], [6.382, 11.336, 0.112], [9.652, 9.598, 11.058], [4.219, 8.98, 6.387], [9.155, 4.433, 11.64], [9.466, 4.476, 8.346], [0.657, 3.328, 1.872], [10.298, 4.797, 6.251], [1.976, 8.988, 5.786], [1.446, 10.223, 3.769]]}}, "run_times": ["melt and quenches on learned NEPs in LAMMPS, and an anneal on PET-MAD-S 1.6, 6 runs (114 to 115 atoms): 4,934 to 7,920 s each on 4 vCPUs (AMD EPYC).", "r²SCAN+rVV10 relaxation in VASP, 6 runs (114 to 115 atoms): 272 to 1,510 s each on 16 vCPUs (AMD EPYC).", "r²SCAN response to a field in VASP, 2 runs (115 atoms): 717 to 1,040 s each on 16 vCPUs (AMD EPYC, Intel Xeon).", "r²SCAN+rVV10 force constants in VASP, 2 runs (115 atoms): 295 to 443 s each on 16 vCPUs (AMD EPYC, Intel Xeon).", "r²SCAN+rVV10 elastic constants in VASP, 6 runs (114 to 115 atoms): 464 to 855 s each on 16 vCPUs (AMD EPYC, Intel Xeon).", "HSE06 levels in VASP, 4 runs (114 to 115 atoms): 53 to 129 s each on 16 vCPUs (AMD EPYC, Intel Xeon).", "r²SCAN optical spectrum in VASP, 4 runs (114 to 115 atoms): 205 to 415 s each on 16 vCPUs (AMD EPYC, Intel Xeon).", "r²SCAN response to a field in VASP, with no result, 2 runs: 34 to 39 s each on 16 vCPUs (AMD EPYC, Intel Xeon)."]}